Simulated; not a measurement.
{"formula": "RhAs2", "space_group": "Pnnm", "property": "relaxed structure and formation energy", "method": {"name": "r²SCAN", "program": "dft", "known_error": "On compounds other than oxides and halides in our tests, it missed measured formation enthalpies by 0.06 eV per atom and volumes by 1.6% on average. Its competing phases and elements may have used any of our builds. Put on one zero, their energies agreed within 0.13 meV per atom in nine of ten, but about one magnetic run in fifty ended in another state."}, "notes": ["A learned potential took the relaxation's first steps, and DFT finished it. No distortion of lower symmetry was looked for, except any that an order of spins or orbitals brings, so the crystal may be unstable against one.", "The hull is built from a list of measured and predicted phases of these elements, in the same method. Most of those were relaxed by a learned potential and then loosely by DFT, which in a few left the potential's cell as it was.", "In our tests the cohesive energies of 22 transition metals missed by 0.4 eV per atom on average, and a compound carries its elements' errors in proportion.", "The states at the Fermi level are averaged over about 0.1 eV.", "The formation energy is relative to fcc Rh and black As (not its usual form)."], "structure": {"cell": {"a": 5.19, "b": 6.111, "c": 3.324}, "sites": [["Rh", "2a", 0, 0, 0], ["As", "4g", 0.1813, 0.3704, 0]], "relaxed_in": "r²SCAN", "before_relaxation": {"source": "a calculated one from the Alexandria database", "space_group": "Pnnm", "cell": {"a": 5.261, "b": 6.173, "c": 3.321}, "sites": [["Rh", "2a", 0, 0, 0], ["As", "4g", 0.181, 0.3692, 0]]}}, "values": {"formation_energy_eV_per_atom": -0.524, "energy_above_hull_meV_per_atom": 44, "cohesive_energy_eV_per_atom": 4.25, "band_gap_eV": 0.0, "states_at_fermi_level_per_eV_per_atom": 0.29, "unenhanced_sommerfeld_coefficient_mJ_per_K2_per_mol_of_atoms": 0.68, "density_g_per_cm3": 7.96, "volume_Å3_per_atom": 17.57, "magnetic_order": "none", "dimensions_of_bonding": 3, "is_polar": false, "nearest_neighbours_Å": {"Rh–As": 2.45}, "neighbours": {"Rh": "6 As (2 at 2.45 and 4 at 2.48 Å) [RhAs₆ octahedron, angles 84 to 96°]", "As": "3 Rh (1 at 2.45 and 2 at 2.48 Å) and 1 As at 2.46 Å"}, "shortest_distances_of_other_pairs_Å": {"Rh–Rh": 3.32}, "lowest_mixture_of_other_formulas": [{"formula": "RhAs3", "space_group": "Im-3", "share_of_atoms": 0.667, "formation_energy_eV_per_atom": -0.493, "structure_is_from": "the Materials Project"}, {"formula": "RhAs", "space_group": "Pnma", "share_of_atoms": 0.333, "formation_energy_eV_per_atom": -0.523, "structure_is_from": "the Materials Project"}], "energy_above_that_mixture_meV_per_atom": -21}, "measured": ["Measured on RhAs2 (arsenopyrite, P21/c): density 8.127 g/cm³ (298 K).", "Measured on RhAs2 (arsenopyrite, P21/c): density 8.15 g/cm³ (298 K).", "Measured on RhAs2 (CoSb2 type, P21/c): density 8.09 g/cm³ (pycnometry).", "Measured on RhAs2 (P21/c): optical gap 1.15 eV (powder, 298 K, diffuse reflectance).", "Measured on RhAs2 (P21/c): optical gap 1.15 eV (300 K, direct)."], "notes_on_the_results": {"notes": ["Through its 6 As, Rh shares edges with 2 Rh, and corners with 8 Rh (Rh–As–Rh 124°).", "The crystal lies 44 meV per atom above another structure of this formula, one from the Materials Project in space group P2_1/c. That structure has a formation energy of −0.568 eV per atom and 17.5 Å³ per atom, and is listed with 12 atoms in its primitive cell. On its own mesh of k-points, that structure's gap is 0.6 eV in r²SCAN (a full calculation, which looks between those k-points, may find it up to 1 eV narrower, or closed). The Materials Project or the COD lists a sample in that space group.", "The relaxed crystal is itself among the listed phases, one built by analogy with a form of CoAs₂.", "No lower state came from starting with parallel spins."]}, "run_times": {"relaxation_and_ground_state": ["The learned potential PET-MAD, first guess at the structure, which DFT may not use (6 atoms): 8 s on 4 vCPUs (AMD EPYC).", "r²SCAN single point, 5 runs (6 atoms): from 8 s (320 k-points, spin-polarised, light settings) to 11 s (90 k-points, spin-polarised) on 4 vCPUs, summing to 46 s.", "r²SCAN relaxation (6 atoms, 360 k-points, 6 steps): 10 s on 4 vCPUs (AMD EPYC).", "r²SCAN single point with band energies (6 atoms, 420 k-points, bands at 348 k-points): 8 s on 16 vCPUs (Intel Xeon).", "Together these used 6.4 vCPU-minutes."]}}